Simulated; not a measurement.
{"formula": "Cu3V4S8", "space_group": "Cm", "property": "vacancy", "of": {"defect": "S vacancy", "site": ["S", "2a", 0.0912, 0, 0.7892], "charge": 0}, "method": {"name": "r²SCAN supercell, relaxed in a fixed cell", "program": "dft", "known_error": "In 25 pure metals the vacancy's energy was 0.3 eV from the measured one on average and up to 1.1 eV off; no alloy or metallic compound was checked, and of magnetic compounds only two oxides, whose O vacancies were 0.3 and 0.9 eV too high."}, "notes": ["It is in a ferromagnetic supercell of 60 atoms that repeats every 10.0 Å.", "In the compound the chemical potential of S is at most its element's, and wherever it is lower, the vacancy costs less by as much.", "An element's sites are numbered in the order in which the structure lists them.", "The remaining notes are on the crystal's structure and ground state.", "Without a U, r²SCAN can turn an insulating sulfide or selenide with moments into a metal, as r²SCAN did GaV₄S₈ in our tests, though most such metals had no gap in HSE06 either.", "r²SCAN can give a metal moments that are too large, or that the real one lacks, and can choose the wrong order."], "caution": "The crystal's structure or ground state is in some doubt; see the notes after the results.", "structure": {"cell": {"a": 12.193, "b": 6.906, "c": 7.264, "beta": 123.8}, "sites": [["Cu", "2a", 0, 0, 0], ["Cu", "4b", 0.2412, 0.2444, 0.0008], ["V", "2a", 0.3554, 0, 0.5824], ["V", "2a", 0.8371, 0, 0.5677], ["V", "4b", 0.1092, 0.2765, 0.561], ["S", "2a", 0.0912, 0, 0.7892], ["S", "2a", 0.1183, 0, 0.3636], ["S", "2a", 0.6056, 0, 0.3193], ["S", "2a", 0.5984, 0, 0.8072], ["S", "4b", 0.3479, 0.2494, 0.8139], ["S", "4b", 0.3691, 0.2474, 0.365]], "relaxed_in": "r²SCAN", "starting_structure": "a measured one from the Crystallography Open Database"}, "values": {"formation_energy_with_its_atom_put_in_its_element_eV": 2.14, "the_same_with_no_atom_moved_eV": 2.94, "element_as": "orthorhombic S₈ (space group Fddd)", "change_of_net_moment_muB": 2.0}, "ground_state": {"method": "r²SCAN", "program": "dft", "energy_above_hull_meV_per_atom": 73, "magnetic_order": "ferromagnetic", "kind_of_order_is_decided_in_this_method": false}, "notes_on_the_results": {"notes": ["Of the sites that DFT relaxed, the cheapest is S1.", "Relaxing moves the nearest atoms: 3 Cu by 0.45 Å outwards; 3 V by 0.23 Å outwards on average. The distances that shorten by 0.4 Å or more, to under 3.6 Å, are 6 Cu–Cu from 3.59 to 3.11 Å.", "The vacancy is set against the supercell relaxed without it, which lies 0.13 eV under the undistorted crystal. A learned potential (PET-OMat) gave DFT its first guesses. It also pushed the atoms around this vacancy to look for other minima, and the lowest that it reached in that way led DFT to a higher form. Also relaxed: S1 from the undistorted crystal, 0.06 eV higher (its largest move is Cu's 0.52 Å and its shortest new contact is Cu–Cu at 3.02 Å); S5, 0.16 eV higher (its largest move is Cu's 0.55 Å and its shortest new contact is Cu–Cu at 2.93 Å); S4, 0.38 eV higher (its largest move is Cu's 0.55 Å and its shortest new contact is Cu–Cu at 2.89 Å); S3 from a pushed guess, 0.40 eV higher; S1 from a pushed guess, 0.43 eV higher; S3 from its first guess, 0.46 eV higher; S3 from the undistorted crystal, 0.59 eV higher; S2 from its first guess, 0.82 eV higher; S6 from its first guess, 0.83 eV higher; S6 from a pushed guess, 1.15 eV higher; S2 from a pushed guess, 1.21 eV higher. Part of that comparison is only on the relaxation's coarser k-points.", "The remaining notes are on the crystal's structure and ground state.", "Its volume ends 6% larger than in the measured structure from which it began, which is beyond the usual error.", "The magnetic order is undecided, since the lowest states are too close to rank with confidence."]}, "run_times": {"this_property": ["The learned potential PET-OMat, relaxations of a supercell with a vacancy (59 atoms, 6 defect positions): 1.9 min on 16 vCPUs (Intel Xeon).", "r²SCAN relaxation in a fixed cell, 17 runs (16 k-points, spin-polarised): from 1.8 min (59 atoms, 10 steps) to 13 min (59 atoms, 27 steps) on 16 vCPUs, summing to 90 min.", "r²SCAN single point, 10 runs (spin-polarised): from 41 s (59 atoms, 16 k-points) to 8.1 min (60 atoms, 144 k-points) on 16 vCPUs, summing to 32 min.", "r²SCAN single point (15 atoms, 4×4×4 k-mesh, spin-polarised): 32 s on 4 vCPUs (AMD EPYC).", "Together these used 33 vCPU-hours.", "Its runs, timed or not, include those on the perfect crystal, but not any shared ones behind its element's energy."]}}